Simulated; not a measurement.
{"formula": "Gd2MoO6", "space_group": "I4_1/acd", "property": "refractive index and optical absorption", "method": {"name": "r²SCAN by independent particles, moved to HSE06's gap, without excitons, local fields, phonons or spin–orbit coupling", "program": "dft", "known_error": "We have no test on magnets, and in our tests on 54 other crystals with direct gaps over 1.2 eV, it missed the refractive index measured below the gap by 3% on average."}, "notes": ["In a magnet one shift for all transitions is crude, and those within an ion's own shell, which colour many such crystals, are missing. r²SCAN misplaces the f levels of Gd, so the transitions from or to them are unreliable.", "The onsets share the error of HSE06's gap. In our tests on 25 oxides of early transition metals to which it gave 2 to 4 eV, HSE06 missed the measured gap, mostly an edge of absorption, by 0.4 eV on average, and was usually too wide.", "The remaining notes are on the crystal's structure and ground state.", "The gap in r²SCAN is typically 20 to 30% too narrow, by our tests.", "r²SCAN can choose the wrong magnetic order, or give one to a crystal that really has none."], "values": {"refractive_index_at_long_wavelengths": 2.15, "electronic_permittivity": 4.61, "refractive_index_at_589_nm": 2.21, "refractive_index_at_589_nm_by_polarisation": {"across c": 2.18, "along c": 2.27}, "birefringence_at_long_wavelengths": 0.078, "birefringence_at_589_nm": 0.088, "abbe_number": 26, "onset_of_direct_absorption_at_1_per_μm_eV": 3.9, "onset_above_band_gap_eV": 0.16, "onset_of_direct_absorption_at_10_per_μm_eV": 4.72, "direct_absorption_at_589_nm_per_μm": 0, "efficiency_of_an_ideal_solar_cell_0.5_μm_thick_by_direct_absorption_percent": 0.1}, "structure": {"origin_choice": 2, "cell": {"a": 5.548, "c": 31.24}, "sites": [["Gd", "16d", 0, 0.25, 0.0373], ["Mo", "8a", 0, 0.25, 0.375], ["O", "16e", 0.2427, 0, 0.25], ["O", "32g", 0.1722, 0.0741, 0.8382]], "relaxed_in": "r²SCAN", "starting_structure": "a guess, made by putting other elements into another crystal's structure, and relaxing or resizing it with learned potentials"}, "ground_state": {"method": "r²SCAN", "program": "dft", "energy_above_hull_meV_per_atom": 9, "magnetic_order": "antiferromagnetic"}, "notes_on_the_results": {"notes": ["Every transition is moved up by 0.99 eV, which makes the least direct gap 3.87 eV, as in HSE06. The band gap in HSE06 is 3.74 eV, and without phonons nothing is absorbed between the two.", "The transition across r²SCAN's least direct gap, at Γ, is forbidden or nearly so: its Kane energy 2|p|²/m is under 0.01 eV. The first transition at that point whose mean Kane energy is 1 eV or more lies 1.64 eV higher.", "The polarisations' onsets lie close together: their spread, from where one reaches 1 per μm to where all do, is 0.02 eV.", "Up to 11 eV, the mean ε₂, smoothed, has peaks of 4.3 at 5.5 eV, 5.1 at 6.2 eV and 7.0 at 9.3 eV.", "The remaining notes are on the crystal's structure and ground state.", "The crystal lies 9 meV per atom above another structure of this formula, one from the Materials Project in space group C2/c."]}, "run_times": {"this_property": ["HSE06 single point with band energies (36 atoms, 25 k-points, bands at 5 k-points, spin-polarised): 3.4 min on 32 vCPUs (AMD EPYC).", "r²SCAN single point with independent-particle optics, 2 runs (36 atoms, 100 k-points, spin-polarised): 3.5 min (1 k-point for the optics, 172 empty bands) and 34 min (221 empty bands) on 16 vCPUs (AMD EPYC).", "Together these used 12 vCPU-hours."]}}